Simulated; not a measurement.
{"formula": "Ge", "space_group": "P6_3/mmc", "property": "phonon spectrum", "method": {"name": "harmonic phonons by finite displacements in r²SCAN", "program": "The DFT code for the forces and phonopy 4.13 for the interpolation, with our own scripts for the force constants and sums", "known_error": "In our tests on crystals that r²SCAN makes metals without moments, the entropy at 298 K was typically 2% from the measured one and at worst 13% too low (13 crystals), the highest optical frequency at Γ, without any longitudinal shift, typically 4% and at worst 14% (14), and the zone's boundary wasn't tested."}, "notes": ["The force constants are from frozen waves at 8 distinct wavevectors, on a superlattice that is at least 13 Å across.", "The electrons are smeared by 0.15 eV, which weakens any anomaly that comes from the Fermi surface.", "The sums over the modes are given whether or not the crystal survives to each temperature, and leave out anharmonicity, thermal expansion and the electrons' part.", "The k-points can move a metal's low modes far: in our tests a denser mesh raised one by half in one metal, and made a large imaginary one real in another.", "An instability that the Fermi surface causes between the calculated wavevectors could be missed, as could a weak one to a uniform strain.", "The Debye temperature is that of a Debye spectrum with the same mean frequency, and can lie far from the usual one, which rests on the sound waves.", "The dispersion's lines are in the reciprocal axes of the conventional cell, and run from Γ up to the wave that doubles the primitive cell. A point with * is interpolated, which is least sure for the lowest branches, and can make a real mode imaginary."], "caution": "The crystal's structure or ground state is in some doubt; see the notes after the results.", "structure": {"cell": {"a": 3.996, "c": 6.603}, "sites": [["Ge", "4f", "1/3", "2/3", 0.063]], "relaxed_in": "r²SCAN", "starting_structure": "a calculated one from the Materials Project"}, "values": {"has_imaginary_modes": false, "highest_frequency_cm-1": 295, "optical_frequencies_at_gamma_cm-1": [59, 59, 223, 238, 281, 281, 295, 295, 295], "frequencies_at_zone_boundary_cm-1": {"A": [53, 53, 53, 53, 137, 137, 279, 279, 287, 287, 287, 287], "M": [62, 78, 100, 114, 177, 198, 234, 243, 266, 269, 282, 284], "L": [77, 77, 82, 82, 217, 217, 240, 240, 270, 270, 274, 274]}, "dispersion_cm-1": {"(ζ, 0, 0)": {"ζ = 0": [0, 0, 0, 59, 59, 223, 238, 281, 281, 295, 295, 295], "ζ = 1/8*": [31, 33, 62, 66, 83, 210, 234, 277, 281, 291, 291, 292], "ζ = 1/4": [55, 64, 78, 115, 118, 192, 223, 270, 277, 280, 284, 288], "ζ = 3/8*": [63, 81, 89, 117, 158, 209, 209, 263, 266, 271, 281, 285], "ζ = 1/2": [62, 78, 100, 114, 177, 198, 234, 243, 266, 269, 282, 284]}, "(ζ, ζ, 0)": {"ζ = 0": [0, 0, 0, 59, 59, 223, 238, 281, 281, 295, 295, 295], "ζ = 1/6*": [71, 78, 94, 114, 121, 190, 218, 268, 271, 277, 282, 284], "ζ = 1/4": [96, 100, 112, 117, 150, 197, 201, 243, 268, 271, 274, 285], "ζ = 1/3*": [107, 113, 113, 118, 171, 171, 215, 215, 269, 269, 269, 287], "ζ = 1/2": [62, 78, 100, 114, 177, 198, 234, 243, 266, 269, 282, 284]}, "(0, 0, ζ)": {"ζ = 0": [0, 0, 0, 59, 59, 223, 238, 281, 281, 295, 295, 295], "ζ = 1/8*": [17, 17, 36, 59, 59, 211, 248, 281, 281, 294, 295, 295], "ζ = 1/4*": [32, 32, 60, 60, 72, 190, 260, 282, 282, 291, 292, 292], "ζ = 3/8*": [45, 45, 58, 58, 106, 165, 270, 284, 284, 286, 290, 290], "ζ = 1/2": [53, 53, 53, 53, 137, 137, 279, 279, 287, 287, 287, 287]}}, "density_of_states": {"bin_width_cm-1": 20, "percent_of_modes": [0, 0, 2, 9, 14, 9, 1, 2, 3, 6, 5, 5, 5, 26, 11]}, "mean_frequency_cm-1": 190, "debye_temperature_of_the_mean_frequency_K": 365, "widest_gap_cm-1": 0, "zero_point_energy_meV_per_atom": 35.4, "vibrational_free_energy_meV_per_atom": {"50 K": 35, "100 K": 32, "200 K": 14, "298 K": -13, "600 K": -140, "1000 K": -367}, "vibrational_entropy_J_per_K_mol_atoms": {"50 K": 3.2, "100 K": 10.0, "200 K": 22.4, "298 K": 31.2, "600 K": 47.9, "1000 K": 60.5}, "isochoric_heat_capacity_J_per_K_mol_atoms": {"50 K": 6.3, "100 K": 14.0, "200 K": 21.0, "298 K": 23.0, "600 K": 24.4, "1000 K": 24.8}, "isochoric_specific_heat_at_298_K_J_per_g_K": 0.317, "mean_on_site_force_constant_N_per_m": {"Ge": 185}, "rms_displacement_along_one_axis_at_298_K_Å": {"Ge": 0.084}, "rms_displacement_along_one_axis_at_0_K_Å": {"Ge": 0.04}, "rms_displacement_by_axis_at_298_K_Å": {"Ge": {"c": 0.081, "perpendicular to c": 0.085}}}, "measured": ["Measured on Ge (Fd-3m): Debye temperature 374 K.", "Measured on Ge (diamond, Fd-3m): Debye temperature 370 K (0 K).", "Measured on Ge (Fd-3m): Debye temperature 375 K (0 K, from elastic constants).", "Measured on Ge (cubic, Fd-3m): heat capacity 23.4 J/(mol K) (single crystal).", "Measured on Ge (diamond, Fd-3m): heat capacity 22.5 J/(mol K) (273 to 373 K).", "Measured on Ge (Fd-3m): heat capacity 23.38 J/(mol K) (298 K).", "Measured: highest zone-centre phonon 299 cm⁻¹ (4-layer polytype, powder, Raman).", "Measured on Ge (cubic, Fd-3m): standard entropy 31 J/(mol K).", "Measured on Ge (diamond cubic, Fd-3m): standard entropy 7.432 cal/(mol K) (298.15 K).", "Measured on Ge (Fd-3m): standard entropy 31 J/(mol K) (298 K)."], "ground_state": {"method": "r²SCAN", "program": "dft", "energy_above_hull_meV_per_atom": 16, "magnetic_order": "none"}, "notes_on_the_results": {"notes": ["The zone's boundary is listed only where a wave doubles the cell. The softest mode there moves the atoms mostly perpendicular to c.", "The spectrum has no gap wider than 6 cm⁻¹.", "The remaining notes are on the crystal's structure and ground state.", "Another structure of this formula, a measured one (COD 9011999) in space group Fd-3m, lies 15 meV per atom below the crystal.", "In r²SCAN, a gap as narrow as this crystal's is often half the real one, or less."]}, "run_times": {"this_property": ["r²SCAN single point (4 atoms, 2,560 k-points): 14 s on 4 vCPUs (AMD EPYC).", "r²SCAN single point, 3 runs: from 22 s (4 atoms, 2,560 k-points) to 40 s (8 atoms, 1,280 k-points) on 16 vCPUs (AMD EPYC), summing to 87 s.", "r²SCAN single point, 12 runs: from 34 s (8 atoms, 1,280 k-points) to 2.2 min (16 atoms, 640 k-points) on 16 vCPUs (AMD EPYC), summing to 15 min.", "phonopy, phonon spectrum and thermal properties from given force constants (4 atoms): 2 s on 4 vCPUs (AMD EPYC).", "phonopy, phonon density of states from given force constants (4 atoms): 2 s on 4 vCPUs (AMD EPYC).", "phonopy, phonon dispersion from given force constants (4 atoms): 2 s on 4 vCPUs (AMD EPYC).", "Together these used 4.5 vCPU-hours."]}}